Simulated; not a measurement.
{"formula": "HoAsO4", "space_group": "I4_1/amd", "property": "elastic stiffness", "method": {"name": "r²SCAN, from the stresses under strains of about 1% with the atoms relaxed, at 0 K", "program": "our DFT code", "known_error": "In our tests of r²SCAN on semiconductors and insulators without moments, the bulk modulus was typically 6% from the measured one (167 crystals), and the shear modulus 4%, mostly too high (57)."}, "notes": ["The constants are the independent ones, in Voigt's notation, with x along a and y in the plane of a and b.", "The first three moduli are a polycrystal's, as Hill's means of Reuss's and Voigt's bounds, and they give the sound speeds and the Debye temperature. The hydrostatic bulk modulus is a single crystal's, in the limit of zero pressure. The minimum conductivity is Cahill's estimate of what vibrations alone would carry in the same solid fully disordered, at high temperature, and isn't the crystal's.", "An elastically stable crystal can still have unstable vibrations.", "With 4f held in the core, any softening from those electrons' order or their response to a strain is left out. In our tests on 19 such crystals of trivalent lanthanides, eight of them elements, the bulk modulus was typically 4% from the measured one.", "The remaining notes are on the crystal's structure and ground state.", "Ho is calculated as trivalent, with its 4f electrons held in the core, so their moment and levels are left out. Its PAW file is pslibrary's, regenerated with an added f projector that was set by agreement with VASP.", "The gap in r²SCAN is usually too narrow, but the 4f levels that are left out, above all Pr's and Tb's, can really lie inside a wide gap, and make the real one narrower still."], "caution": "Some of these results are doubtful; see the notes after them.", "values": {"bulk_modulus_GPa": 148, "shear_modulus_GPa": 63.9, "young_modulus_GPa": 168, "poisson_ratio": 0.31, "elastically_stable": true, "elastic_constants_GPa": {"C11": 269, "C12": 44.4, "C13": 98.9, "C33": 342, "C44": 69.5, "C66": 21.8}, "density_g_per_cm3": 6.53, "hydrostatic_bulk_modulus_GPa": 145, "bulk_modulus_bounds_GPa": [145, 151], "shear_modulus_bounds_GPa": [53.2, 74.6], "universal_anisotropy_index": 2.0, "bulk_over_shear_modulus": 2.32, "young_moduli_along_x_y_z_GPa": [239, 239, 279], "linear_compressibilities_along_x_y_z_per_TPa": [2.78, 2.78, 1.32], "longitudinal_sound_speed_km_per_s": 5.98, "transverse_sound_speed_km_per_s": 3.13, "mean_sound_speed_km_per_s": 3.5, "debye_temperature_K": 445, "minimum_lattice_thermal_conductivity_W_per_m_K": 1.2}, "structure": {"origin_choice": 2, "cell": {"a": 7.027, "c": 6.264}, "sites": [["Ho", "4a", 0, 0.75, 0.125], ["As", "4b", 0, 0.25, 0.375], ["O", "16h", 0, 0.068, 0.1995]], "relaxed_in": "r²SCAN", "starting_structure": "a calculated one from the Materials Project"}, "ground_state": {"method": "r²SCAN", "program": "our DFT code", "energy_above_hull_meV_per_atom": 0, "magnetic_order_without_4f_moments": "none"}, "notes_on_the_results": {"notes": ["The crystal is so anisotropic that its polycrystal's shear modulus, and what follows from that, is only a rough guide.", "The remaining notes are on the crystal's structure and ground state.", "Only estimates put some other structures of this formula higher, so one may still be lower. They rest partly on a stored DFT result in our DFT code's r²SCAN+rVV10, shifted by a fit to the scale of our DFT code's r²SCAN, and partly on a structure that a learned potential relaxed, and DFT didn't."]}, "run_times": {"this_property": ["Our DFT code, r²SCAN relaxation in a fixed cell for the elastic constants, 4 runs (12 atoms, 5×5×5 k-mesh): from 19 s (3 steps) to 27 s (5 steps) on 4 vCPUs (Intel Xeon), summing to 87 s."]}}